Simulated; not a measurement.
{"formula": "Sc4CoNi2Cu", "space_group": "R-3m", "property": "altermagnetism and spin splitting", "method": {"name": "r²SCAN", "program": "dft", "known_error": "Its classing of a given order agreed with a second analysis for all 137 antiferromagnets in our tests, so it is as sure as the calculated order and structure."}, "notes": ["In the calculated order, spins are parallel out to 7.76 Å, and opposed in all of the Co–Co pairs at 7.78 Å and in half at 8.97 Å. The real crystal's pattern can be another.", "The remaining notes are on the crystal's structure and ground state.", "r²SCAN puts the magnetic metals Cr, Fe and Co too low in energy beside many of their compounds, so one that has been made can seem unstable, most of all where that element is among its competing phases.", "r²SCAN can give a metal moments that are too large, or that the real one lacks, and can choose the wrong order."], "structure": {"cell": {"a": 4.48, "c": 22.004}, "sites": [["Sc", "6c", 0, 0, 0.1229], ["Sc", "6c", 0, 0, 0.3733], ["Co", "3a", 0, 0, 0], ["Ni", "6c", 0, 0, 0.2508], ["Cu", "3b", 0, 0, 0.5]], "relaxed_in": "r²SCAN", "starting_structure": "a calculated one from the Alexandria database"}, "values": {"is_altermagnet": false, "largest_spin_moment_within_a_sphere_μB": 1.31}, "ground_state": {"method": "r²SCAN", "program": "dft", "energy_above_hull_meV_per_atom": 12, "magnetic_order": "antiferromagnetic"}, "notes_on_the_results": {"notes": ["It isn't an altermagnet, since a translation takes one spin's atoms to the other's, which makes the two spins' bands the same at every k-point. None of the orders that were searched is one."]}}